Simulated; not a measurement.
{"formula": "Re", "space_group": "P6_3/mmc", "property": "the bulk modulus, at the volume where the RPA's energy is least", "method": {"name": "the RPA on the bulk modulus, starting from the crystal as relaxed in r²SCAN", "program": "VASP 6.6.1; our DFT code", "by_quantity": ["bulk modulus: RPA"], "in_general": "Exact exchange plus correlation in the random-phase approximation (RPA), on r²SCAN's orbitals, at five volumes, without vibrations. The ground state's own method gives the curve's shape. Against measurements listed by Goldzak et al. (2022) and Levämäki et al. (2014), it missed on average by 2% for seven simple insulators, 4% for ten nonmagnetic transition metals and 7% for five soft metals. r²SCAN missed by 3, 8 and 6%. VASP gives the exchange and correlation energies, or our DFT code for a soft metal, and in a check the other repeats them. Our own scripts choose the cells, combine and extrapolate the runs, and fit the curve.", "caveats": ["VASP freezes the 4f shell of Re, which can tilt the RPA's energy with the volume. In our tests at two volumes 15% apart, VASP favoured the smaller more than a second program, our DFT code, did, by 25 meV per atom in HfO₂, 11 in KTaO₃ and 15 in WO₃.", "The error allows for that.", "The error is judged from the energies' scatter and their changes with the settings, and from the error of the volume, on which a modulus depends steeply. It leaves out the RPA's own error."]}, "notes": ["VASP freezes the 4f shell of Re, which can tilt the RPA's energy with the volume. In our tests at two volumes 15% apart, VASP favoured the smaller more than a second program, our DFT code, did, by 25 meV per atom in HfO₂, 11 in KTaO₃ and 15 in WO₃. The error allows for that.", "The error is judged from the energies' scatter and their changes with the settings, and from the error of the volume, on which a modulus depends steeply. It leaves out the RPA's own error. The calculations went as far as 196 k-points."], "values": {"bulk_modulus_by_the_RPA_in_GPa": 369}, "structure": {"cell": {"a": 2.758, "c": 4.462}, "sites": [["Re", "2c", "1/3", "2/3", 0.25]], "relaxed_in": "r²SCAN", "starting_structure": "a measured one from the Crystallography Open Database"}, "notes_on_the_results": {"notes": ["VASP calculated the energy by the RPA, with exact exchange, on r²SCAN's orbitals, at 12.03, 13.30, 14.70, 16.24 and 17.95 Å³ per atom. The cell's shape changes as it does under a slight pressure in r²SCAN.", "Bulk modulus by the RPA: 369 ± 23 GPa, at zero pressure and without vibrations. That is at 14.63 Å³ per atom, where its energy is least.", "From the same cells r²SCAN gives 389 GPa, at its own 14.70 Å³ per atom. The two methods' own moduli differ by no more than the error, so this doesn't settle which is the larger.", "At those volumes the RPA's energy lies 751, 173, 0, 181 and 601 meV per atom above the lowest of them, and r²SCAN's figures are 833, 193, 0, 165 and 606.", "r²SCAN's curve is scaled and tilted to fit the RPA's energies, which scatter about it by 6.5 meV per atom. The symmetry is kept, so nothing here tests whether the crystal is stable."], "on_the_method": {"uncertainty_of_the_calculation": {"bulk modulus": "22 GPa"}}}, "run_times": {"this_calculation": ["Our DFT code, r²SCAN relaxation in a fixed cell, 7 runs (2 atoms, 8,640 k-points, 1 step): 6 to 9 s each on 4 vCPUs, summing to 54 s."]}}